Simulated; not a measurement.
{"formula": "Fe4ZnGe", "space_group": "C2/m", "property": "electric field gradients and quadrupole couplings", "method": {"name": "r²SCAN", "program": "dft", "known_error": "In our tests on 74 crystals, none a known magnet or with a U, 83 quadrupole couplings lay typically 10% from the measured ones, but small ones can be far off, and in four salts with nearly degenerate d orbitals Fe's Mössbauer splittings were mostly 1.6 to 3 times too large."}, "notes": ["The gradients are for atoms at rest. Vzz is the tensor's principal value of largest size. A coupling is the size of eQVzz/h, for the isotope's tabulated quadrupole moment Q (Stone, IAEA, INDC(NDS)-0833, 2021). A site's number counts its element's sites in the structure's order.", "The gradients are those of the magnetic state, whose order, uneven filling of the orbitals or slight distortion can give a site a gradient or an asymmetry that the structure's symmetry forbids. Where it makes a site's atoms differ, the largest is given. An NQR line leaves out the hyperfine field of that order, which would split it.", "The remaining notes are on the crystal's structure and ground state.", "r²SCAN puts the magnetic metals Cr, Fe and Co too low in energy beside many of their compounds, so one that has been made can seem unstable, most of all where that element is among its competing phases.", "r²SCAN can give a metal moments that are too large, or that the real one lacks, and can choose the wrong order."], "caution": "Some of these results are doubtful; see the notes after them.", "structure": {"cell": {"a": 8.714, "b": 4.085, "c": 5.09, "beta": 125.5}, "sites": [["Fe", "4i", 0.3319, 0, 0.654], ["Fe", "4i", 0.3348, 0, 0.155], ["Zn", "2a", 0, 0, 0], ["Ge", "2c", 0, 0, 0.5]], "relaxed_in": "r²SCAN", "starting_structure": "a calculated one from the Alexandria database"}, "values": {"sites": {"Fe1": {"Vzz_1e21_V_per_m2": -1.61, "asymmetry": 0.47}, "Fe2": {"Vzz_1e21_V_per_m2": -2.04, "asymmetry": 0.11}, "Zn": {"Vzz_1e21_V_per_m2": 4.45, "asymmetry": 0.04, "Vzz_axis": "along c (towards a neighbouring Ge)", "isotope": "67Zn", "quadrupole_coupling_size_MHz": 13.1, "highest_NQR_line_MHz": 3.94}, "Ge": {"Vzz_1e21_V_per_m2": 6.22, "asymmetry": 0.03, "isotope": "73Ge", "quadrupole_coupling_size_MHz": 29.5, "highest_NQR_line_MHz": 4.92}}}, "ground_state": {"method": "r²SCAN", "program": "dft", "energy_above_hull_meV_per_atom": 43, "magnetic_order": "ferromagnetic"}, "notes_on_the_results": {"notes": ["At Fe1, Fe2 and Ge, a coarser mesh of k-points may change the gradient by up to a quarter, or by 0.04 × 10²¹ V/m² where it is small.", "The remaining notes are on the crystal's structure and ground state.", "The crystal's relaxation began in space group P-1 with 6 atoms in the primitive cell, and ended within 0.03 Å of the higher symmetry of space group C2/m."]}, "run_times": {"this_property": ["r²SCAN single point with electric field gradients, 2 runs (6 atoms, spin-polarised): 2.4 min (2,704 k-points) and 4.6 min (5,780 k-points) on 16 vCPUs (AMD EPYC)."]}}